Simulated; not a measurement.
{"formula": "Mg4RhCu", "space_group": "P4/mmm", "property": "plasma frequency and Fermi velocity", "method": {"name": "r²SCAN", "program": "The DFT code and BoltzTraP2 26.3.1", "known_error": "In our tests on 28 metals, its plasma frequencies missed the measured ones by 13% in the median and were mostly too high, most of all in the magnets Fe and FeSn, at 1.7 and 2.6 times the measured."}, "notes": ["BoltzTraP2 interpolated the bands from 1200 irreducible k-points. The sums over the Fermi surface are at 300 K, without spin–orbit coupling. The plasma frequency is Drude's, unscreened. All electrons are taken to have one mean free path λ, which isn't calculated. Correlations that make electrons heavier are left out."], "values": {"plasma_frequency_eV": 6.03, "rms_fermi_velocity_1e5_m_per_s": 9.39, "resistivity_times_mean_free_path_1e-16_ohm_m2": 13.2, "lowest_plasma_frequency_eV": 5.54, "highest_plasma_frequency_eV": 6.27, "resistivity_times_mean_free_path_along_best_axis_1e-16_ohm_m2": 12.3, "resistivity_times_mean_free_path_along_worst_axis_1e-16_ohm_m2": 15.6}, "structure": {"cell": {"a": 3.193, "c": 10.076}, "sites": [["Mg", "2g", 0, 0, 0.3506], ["Mg", "2h", 0.5, 0.5, 0.1407], ["Rh", "1a", 0, 0, 0], ["Cu", "1d", 0.5, 0.5, 0.5]], "relaxed_in": "r²SCAN", "starting_structure": "a calculated one from the Alexandria database"}, "ground_state": {"method": "r²SCAN", "program": "dft", "energy_above_hull_meV_per_atom": 40, "magnetic_order": "none"}, "notes_on_the_results": {"notes": ["The plasma frequency is 6.27 eV in the ab plane and 5.54 along c, with a root mean square of 6.03. On their own k-mesh, these sums have 0.27 states per eV and atom at the Fermi level.", "The resistivity times λ is 12.3 × 10⁻¹⁶ Ω m² in the ab plane and 15.6 along c, with a harmonic mean of 13.2.", "The remaining notes are on the crystal's structure and ground state.", "The crystal lies 40 meV per atom above another structure of this formula, one built by analogy with a form of Mg₄PdCu, in space group I422."]}, "run_times": {"this_property": ["r²SCAN single point with band energies, 5 runs (6 atoms, 432 k-points): from 11 s (bands at 84 k-points) to 20 s (bands at 320 k-points) on 4 vCPUs (AMD EPYC), summing to 81 s.", "r²SCAN single point with band energies, 2 runs (6 atoms, 432 k-points): 7 s (bands at 462 k-points) and 10 s (bands at 1,200 k-points) on 16 vCPUs (AMD EPYC).", "BoltzTraP2, band interpolation and Boltzmann transport, 4 runs (6 atoms): from 10 s (5 bands, 84 irreducible k-points) to 20 s (6 bands, 1,200 irreducible k-points) on 4 vCPUs (Intel Xeon), summing to 52 s.", "Together these used 13 vCPU-minutes."]}}